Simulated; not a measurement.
{"title": "Infrared bands before and after a step.", "sort": "elimination from an adsorbed fragment", "process": "epitaxy on Si from the vapour, or its doping, pretreatment or contamination", "equation": "SiH₂Cl* → SiH* + HCl(g)", "surface": "Each dangling bond bears H, except at the reacting site. The site is two bonded surface atoms (Si and Si), of which the first bears SiH₂Cl and the second H. In the equation, * marks a group on the surface.", "series": [{"what_changes": "the reaction", "here": "SiH₂Cl* → SiH* + HCl(g), at two bonded surface atoms (Si–SiH₂Cl and Si–H)"}, {"series": "elimination from an adsorbed fragment, as the face changes (reaction: SiH₂Cl* → SiH* + HCl(g); crystal: Si; cover of the other sites: H)", "what_changes": "the face"}, {"what_changes": "the crystal", "here": "Si, at two bonded surface atoms (Si–SiH₂Cl and Si–H)"}, {"what_changes": "the site's atoms", "here": "at two bonded surface atoms (Si–SiH₂Cl and Si–H)"}], "method": {"structures": "The slab has 5 atomic layers, and was built at the bulk's r²SCAN+rVV10 lattice constants. Its lowest layer is held, as is the underside's ending of H. The top's reconstruction and cover were chosen, and weren't tested against others. A learned potential (or in a few steps a rule) proposed the step's product, and r²SCAN+rVV10 in our DFT code relaxed it and the surface before the step. Lower forms may exist. The periodic cell is 11.53 by 10.87 Å at 90°, with about 10 Å of vacuum along z. For this record each method relaxed all but the 24 held atoms again, in that same cell, by our quasi-Newton optimiser on VASP's forces, to 0.015 eV/Å unless a doubt says otherwise.", "dft": "Plane-wave PAW DFT in VASP 6.6.1, with a cutoff of 520 eV, a 2×2 mesh of k-points shifted from Γ by 0.5 and 0.5 of a step, Gaussian smearing of 0.02 eV, a dipole correction, and no spin unless a note says so. A value is r²SCAN+rVV10's unless it names another method.", "vibrations": "Each method's force constants are from central differences of its forces, at ±0.03 Å, or ±0.015 Å for an H on C, N, O, F or another H. Only the atoms whose positions are listed move: the added and the reacting groups, some other groups whose bond to H the step stretches, shortens or turns, and some of the atoms that hold them. The others are held in place, and atoms that a translation of the slab relates share their constants.", "bands": "A band gathers nearby modes with one assignment, and gives their summed intensity and their mean wavenumber, weighted by the intensities of r²SCAN+rVV10's modes. Another method's modes, and those with every moving H replaced by D, are matched by overlap, and left out where that is poor. Modes under 300 cm⁻¹ aren't given, nor the slab's own, nor most that are dark because like groups move out of phase. A band's coupling is the kinetic energy that the held neighbours would have as free masses, as a share of its own. It's stated from 4%, where the band is less sure, and the band is left out from 8%, or from 30% for a ligand's own motion. Some that are given still lie among the slab's own phonons, and would mix with them.", "assignments": "Our code makes the assignments, by each bond's share of the potential energy and the bends' kinetic energies. Shares are rough for bends, and for bonds in a ring or a bridge, so a name with a share under half is unsure too. “On” lists a group's bonded neighbours, and a dash says nothing of a bond's order. Symmetric and antisymmetric compare a bridge's bonds to like atoms, and otherwise the like bonds of the atom that is named first. A force constant is the Cartesian one between the bond's two atoms, along the bond, and not a valence one.", "intensities": "An intensity is the usual double-harmonic one, per mole of cells, for only the named directions of the field. The normal one is from the slope of the whole cell's dipole, so it includes the slab's screening, and is that for a field in the vacuum. That slope is found from the forces in fields of ±0.1 V/Å. The in-plane one sums both directions, from PBEsol's Born charges by perturbation theory, with no dipole correction. These are rough on so few k-points, and what their sum misses zero by is taken off the slab's own heavy atoms. ", "anharmonicity": "“With anharmonicity” is an estimate for stretches of H, which takes each bond as a Morse oscillator whose exponent is from DFT's forces at ±0.06 Å, with one exponent for all of a carbon's H. It's rough for hydrogen-bonded groups."}, "known_errors": ["Against 31 measured bands of groups on semiconductors, r²SCAN+rVV10's wavenumbers (with anharmonicity for stretches of H, and otherwise harmonic) are a median 0.6% off, or 12 cm⁻¹, with 12 too high. 30 are within 6%, and the worst is 7% off. Of 23 differences of 20 cm⁻¹ or more between like bands, 23 have the right sign, and their median error is 30%. That passed our marks, which were a median of 2.5%, nine in ten within 6%, four signs in five, and differences to 50%.", "Intensities weren't checked on surfaces. In 21 measured bands of 8 small gases, r²SCAN+rVV10's are a median 18% off, and lie between 0.7 and 1.6 times the measured ones, which are themselves unsure by 10 to 20%.", "On 10 structures, letting one more shell of atoms move moved the bands above 1200 cm⁻¹ by a median of under 0.1% (at most 0.9%), and moved or split the lower ones by a median 0.7% (at most 7.4%). The former's intensities of over 10 km/mol changed by a median of under 1% (at most 87%).", "On 10 structures, a cutoff of 800 eV with finer grids (or on a metal a finer k-mesh and semicore shells) moved the bands above 1200 cm⁻¹ by a median 0.4% (at most 0.9%), and moved or split the lower ones by a median 0.2% (at most 2.1%). The former's intensities of over 10 km/mol changed by a median 3% (at most 25%).", "Wavenumbers are unscaled, and are for this one structure at rest, with its periodic images moving in phase. Overtones, Fermi resonances, line widths, temperature, other conformers and sites, and coupling to groups that are held are all left out."], "before_the_step": {"moving_atoms": "Si₅H₅Cl", "modes_given": "16 of 33", "bands": [{"assignment": "Si–H stretch of SiH₂ on Cl and Si", "at": "Si84", "modes": 2, "harmonic_per_cm": {"r²SCAN+rVV10": 2228, "rev-vdW-DF2": 2156, "PBEsol": 2147}, "range_per_cm": [2210, 2242], "with_anharmonicity_per_cm": 2151, "harmonic_with_D_per_cm": 1603, "bond_Å": {"r²SCAN+rVV10": 1.481, "rev-vdW-DF2": 1.493, "PBEsol": 1.497}, "force_constant_eV_per_Å2": 17.0}, {"assignment": "Si–H stretch of SiH on three Si", "at": "Si2 Si8 Si9", "modes": 3, "harmonic_per_cm": {"r²SCAN+rVV10": 2152, "rev-vdW-DF2": 2078, "PBEsol": 2077}, "range_per_cm": [2133, 2170], "with_anharmonicity_per_cm": 2073, "harmonic_with_D_per_cm": 1547, "bond_Å": {"r²SCAN+rVV10": 1.493, "rev-vdW-DF2": 1.506, "PBEsol": 1.509}, "force_constant_eV_per_Å2": 15.9}, {"assignment": "scissor of SiH₂ on Cl and Si", "at": "Si84", "modes": 1, "harmonic_per_cm": {"r²SCAN+rVV10": 926, "rev-vdW-DF2": 892, "PBEsol": 866}, "harmonic_with_D_per_cm": 670}, {"assignment": "wag of SiH₂ on Cl and Si", "at": "Si84", "modes": 1, "harmonic_per_cm": {"r²SCAN+rVV10": 804, "rev-vdW-DF2": 775, "PBEsol": 753}, "harmonic_with_D_per_cm": 603}, {"assignment": "twist of SiH₂ on Cl and Si", "at": "Si84", "modes": 1, "harmonic_per_cm": {"r²SCAN+rVV10": 698, "rev-vdW-DF2": 671, "PBEsol": 656}, "harmonic_with_D_per_cm": 505, "normal_intensity_km_per_mol": {"r²SCAN+rVV10": 0.0, "rev-vdW-DF2": 0.0, "PBEsol": 0.0}}, {"assignment": "bend of SiH on three Si", "at": "Si2 Si8 Si9", "modes": 6, "harmonic_per_cm": {"r²SCAN+rVV10": 631, "rev-vdW-DF2": 608, "PBEsol": 591}, "range_per_cm": [609, 646], "harmonic_with_D_per_cm": 472}, {"assignment": "Si–Cl stretch of Cl on Si", "at": "Cl85", "modes": 1, "harmonic_per_cm": {"r²SCAN+rVV10": 531, "rev-vdW-DF2": 509, "PBEsol": 521}, "harmonic_with_D_per_cm": 521, "bond_Å": {"r²SCAN+rVV10": 2.067, "rev-vdW-DF2": 2.085, "PBEsol": 2.073}, "force_constant_eV_per_Å2": 14.2}, {"assignment": "rock of SiH₂ on Cl and Si", "at": "Si84", "share_percent": 67, "mixed_with": "motion of the slab's own bonds (18%)", "modes": 1, "harmonic_per_cm": {"r²SCAN+rVV10": 497, "rev-vdW-DF2": 479, "PBEsol": 469}, "harmonic_with_D_per_cm": 402, "normal_intensity_km_per_mol": {"r²SCAN+rVV10": 0.0, "rev-vdW-DF2": 0.0, "PBEsol": 0.0}, "in_plane_intensity_km_per_mol": {"PBEsol": 1.1}}], "strongest_left_out_for_their_coupling": ["Si–Si stretch of SiH₂ on Cl and Si"], "agreement": "rev-vdW-DF2's wavenumbers lie a mean 3.7% below r²SCAN+rVV10's, and it agrees on the order of 9 of 9 pairs of bands 20 to 200 cm⁻¹ apart. PBEsol's wavenumbers lie a mean 5.0% below r²SCAN+rVV10's, and it agrees on the order of 9 of 9 pairs of bands 20 to 200 cm⁻¹ apart.", "positions_Å": "Si2 3.85 1.36 13.63; Si5 5.78 2.70 13.65; Si8 3.81 6.82 13.61; Si9 7.69 6.81 13.62; H78 3.74 5.96 14.82; H79 7.71 5.92 14.82; H83 3.85 0.47 14.82; Si84 5.97 3.70 15.78; Cl85 4.89 2.51 17.09; H86 7.38 3.65 16.23; H87 5.45 5.07 15.93"}, "after_the_step": {"moving_atoms": "Si₄H₄", "modes_given": "11 of 24", "bands": [{"assignment": "Si–H stretch of SiH on three Si", "at": "Si2 Si9", "modes": 2, "harmonic_per_cm": {"r²SCAN+rVV10": 2149, "rev-vdW-DF2": 2073, "PBEsol": 2079}, "range_per_cm": [2138, 2167], "with_anharmonicity_per_cm": 2069, "harmonic_with_D_per_cm": 1545, "bond_Å": {"r²SCAN+rVV10": 1.493, "rev-vdW-DF2": 1.506, "PBEsol": 1.509}, "force_constant_eV_per_Å2": 15.9}, {"assignment": "Si–H stretch of SiH on Si", "at": "Si84", "modes": 1, "harmonic_per_cm": {"r²SCAN+rVV10": 2021, "rev-vdW-DF2": 1939, "PBEsol": 1936}, "with_anharmonicity_per_cm": 1942, "harmonic_with_D_per_cm": 1453, "bond_Å": {"r²SCAN+rVV10": 1.523, "rev-vdW-DF2": 1.539, "PBEsol": 1.543}, "force_constant_eV_per_Å2": 14.2}, {"assignment": "antisymmetric stretch of H on two Si", "at": "H78", "modes": 1, "harmonic_per_cm": {"r²SCAN+rVV10": 1567, "rev-vdW-DF2": 1525, "PBEsol": 1555}, "harmonic_with_D_per_cm": 1108}, {"assignment": "bend of H on two Si", "at": "H78", "modes": 1, "harmonic_per_cm": {"r²SCAN+rVV10": 683, "rev-vdW-DF2": 650, "PBEsol": 682}, "harmonic_with_D_per_cm": 488, "normal_intensity_km_per_mol": {"r²SCAN+rVV10": 2.0, "rev-vdW-DF2": 1.5, "PBEsol": 1.6}}, {"assignment": "bend of SiH on Si", "at": "Si84", "share_percent": 44, "mixed_with": "bend of SiH on three Si (41%)", "modes": 1, "harmonic_per_cm": {"r²SCAN+rVV10": 627, "rev-vdW-DF2": 605, "PBEsol": 590}, "harmonic_with_D_per_cm": 465}, {"assignment": "bend of SiH on three Si", "at": "Si2 Si9", "modes": 4, "harmonic_per_cm": {"r²SCAN+rVV10": 624, "rev-vdW-DF2": 601, "PBEsol": 584}, "range_per_cm": [607, 639], "harmonic_with_D_per_cm": 469, "normal_intensity_km_per_mol": {"r²SCAN+rVV10": 1.5, "rev-vdW-DF2": 1.5, "PBEsol": 0.7}}, {"assignment": "torsion of SiH on Si", "at": "Si84", "share_percent": 48, "mixed_with": "bend of H on two Si (40%)", "modes": 1, "harmonic_per_cm": {"r²SCAN+rVV10": 519, "rev-vdW-DF2": 508, "PBEsol": 478}, "harmonic_with_D_per_cm": 379, "normal_intensity_km_per_mol": {"r²SCAN+rVV10": 1.2, "rev-vdW-DF2": 1.7, "PBEsol": 0.7}}], "strongest_left_out_for_their_coupling": ["bend of H on two Si", "Si–Si stretch of SiH on Si"], "agreement": "rev-vdW-DF2's wavenumbers lie a mean 3.5% below r²SCAN+rVV10's, and it agrees on the order of 6 of 6 pairs of bands 20 to 200 cm⁻¹ apart. PBEsol's wavenumbers lie a mean 4.1% below r²SCAN+rVV10's, and it agrees on the order of 6 of 6 pairs of bands 20 to 200 cm⁻¹ apart.", "positions_Å": "Si2 3.84 1.41 13.62; Si5 5.66 2.88 13.71; Si9 7.75 6.80 13.61; H78 4.22 5.72 14.75; H79 7.78 5.94 14.83; H83 3.85 0.55 14.85; Si84 5.30 4.46 15.54; H87 3.98 3.77 15.87"}, "difference_spectrum": {"about": "r²SCAN+rVV10's harmonic spectrum of the moving groups alone, after the step less before, for a field along the normal, with Gaussian lines 20 cm⁻¹ wide at half height. These are its largest peaks above 990 cm⁻¹ that come from the bands given, each as the km/mol of one line of the same height. A band that only shifts makes a loss beside a gain, though one of the two can be too low or too weak to be listed. Gases aren't included. Nor are any groups that were held, whose intensities can change by as much or more, as an adsorbate screens or turns them.", "peaks": [{"per_cm": 2210, "mostly": "Si–H stretch of SiH₂ on Cl and Si"}, {"per_cm": 2169, "mostly": "Si–H stretch of SiH on three Si"}, {"per_cm": 2145, "mostly": "Si–H stretch of SiH on three Si"}, {"per_cm": 2129, "mostly": "Si–H stretch of SiH on three Si"}, {"per_cm": 2021, "mostly": "Si–H stretch of SiH on Si"}, {"per_cm": 1567, "mostly": "antisymmetric stretch of H on two Si"}], "held_groups": "By PBEsol's forces in fields of ±0.1 V/Å, and with each bond as a local mode, the held bonds' stretches' summed normal intensity goes from 43 to 43 km/mol for 8 Si–H."}, "run_times": ["r²SCAN+rVV10 relaxation in VASP, after a rough warm-up in PBEsol, 2 runs (85 to 87 atoms): 334 to 373 s each on 32 vCPUs (AMD EPYC).", "r²SCAN+rVV10 force constants and dipole derivatives by finite differences in VASP, after a rough warm-up in PBEsol, 5 runs (85 to 87 atoms): 2,893 to 4,160 s each on 32 vCPUs (AMD EPYC, Intel Xeon).", "r²SCAN+rVV10 forces in two fields along the normal in VASP, after a rough warm-up in PBEsol, 2 runs (85 to 87 atoms): 466 to 573 s each on 32 vCPUs (AMD EPYC).", "rev-vdW-DF2 relaxation in VASP, after a rough warm-up in PBEsol, 2 runs (85 to 87 atoms): 568 to 694 s each on 16 vCPUs (AMD EPYC, Intel Xeon).", "rev-vdW-DF2 force constants and dipole derivatives by finite differences in VASP, after a rough warm-up in PBEsol, 3 runs (85 to 87 atoms): 4,286 to 6,682 s each on 16 vCPUs (AMD EPYC).", "rev-vdW-DF2 forces in two fields along the normal in VASP, after a rough warm-up in PBEsol, 2 runs (85 to 87 atoms): 354 to 454 s each on 16 vCPUs (AMD EPYC).", "PBEsol relaxation in VASP, after a rough warm-up in PBEsol, 2 runs (85 to 87 atoms): 298 to 403 s each on 16 vCPUs (AMD EPYC).", "PBEsol force constants and dipole derivatives by finite differences in VASP, after a rough warm-up in PBEsol, 3 runs (85 to 87 atoms): 2,238 to 3,300 s each on 16 vCPUs (AMD EPYC).", "PBEsol Born charges by perturbation theory in VASP, after a rough warm-up in PBEsol, 2 runs (85 to 87 atoms): 733 to 1,232 s each on 16 vCPUs (AMD EPYC).", "PBEsol forces in two fields along the normal in VASP, after a rough warm-up in PBEsol, 2 runs (85 to 87 atoms): 271 to 293 s each on 16 vCPUs (AMD EPYC)."]}